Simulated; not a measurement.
{"formula": "RbLi2Mg2F7", "space_group": "I4/mmm", "property": "relaxed structure and formation energy", "method": {"name": "r²SCAN", "program": "dft", "known_error": "On oxides and halides in our tests, it missed measured formation enthalpies by 0.07 eV per atom and volumes by 1% on average. Its competing phases and elements may have used any of our builds. Put on one zero, their energies agreed within 0.13 meV per atom in nine of ten, but about one magnetic run in fifty ended in another state."}, "notes": ["A learned potential took the relaxation's first steps, and DFT finished it. No distortion of lower symmetry was looked for, except any that an order of spins or orbitals brings, so the crystal may be unstable against one.", "The hull is built from a list of measured and predicted phases of these elements, in the same method. Most of those were relaxed by a learned potential and then loosely by DFT, which in a few left the potential's cell as it was.", "A label such as F1 counts that element's sites, in the structure's order.", "The formation energy is relative to bcc Rb, bcc Li, hcp Mg and F₂ molecules.", "Our list of phases has no other structure of this formula, so none was compared.", "The gap of a halide in r²SCAN is typically 25 to 35% too narrow, by our tests."], "structure": {"cell": {"a": 4, "c": 16.723}, "sites": [["Rb", "2a", 0, 0, 0], ["Li", "4d", 0, 0.5, 0.25], ["Mg", "4e", 0, 0, 0.3805], ["F", "2b", 0, 0, 0.5], ["F", "4e", 0, 0, 0.263], ["F", "8g", 0, 0.5, 0.1248]], "relaxed_in": "r²SCAN", "before_relaxation": {"source": "a calculated one from the Alexandria database", "space_group": "I4/mmm", "cell": {"a": 4.066, "c": 17.079}, "sites": [["Rb", "2a", 0, 0, 0], ["Li", "4d", 0, 0.5, 0.25], ["Mg", "4e", 0, 0, 0.3811], ["F", "2b", 0, 0, 0.5], ["F", "4e", 0, 0, 0.2644], ["F", "8g", 0, 0.5, 0.1242]]}}, "values": {"formation_energy_eV_per_atom": -3.475, "energy_above_hull_meV_per_atom": 16, "cohesive_energy_eV_per_atom": 4.6, "band_gap_eV": 8.38, "gap_is_direct": false, "least_direct_gap_eV": 8.73, "density_g_per_cm3": 3.49, "volume_Å3_per_atom": 11.15, "magnetic_order": "none", "dimensions_of_bonding": 3, "is_polar": false, "nearest_neighbours_Å": {"Mg–F": 1.97, "Li–F": 2.01, "Rb–F": 2.83}, "neighbours": {"Rb": "12 F (4 at 2.83 and 8 at 2.89 Å) [RbF₁₂ cuboctahedron]", "Li": "6 F (4 at 2.01 and 2 at 2.09 Å) [LiF₆ octahedron, angles 84 to 96°]", "Mg": "6 F (1 at 1.97 and 5 at 2.00 Å) [MgF₆ octahedron]", "F1": "2 Mg at 2.00 Å (180° apart) and 4 Rb at 2.83 Å", "F2": "1 Mg at 1.97 Å and 4 Li at 2.01 Å", "F3": "2 Mg at 2.00 Å, 1 Li at 2.09 Å and 2 Rb at 2.89 Å"}, "shortest_distances_of_other_pairs_Å": {"Li–Li": 2.83, "Li–Mg": 2.96, "Rb–Mg": 3.46, "Mg–Mg": 4.0}, "lowest_mixture_of_other_formulas": [{"formula": "RbMgF3", "space_group": "Pm-3m", "share_of_atoms": 0.417, "formation_energy_eV_per_atom": -3.541, "structure_is_from": "the Materials Project"}, {"formula": "LiF", "space_group": "Fm-3m", "share_of_atoms": 0.333, "formation_energy_eV_per_atom": -3.171, "structure_is_from": "the Materials Project"}, {"formula": "MgF2", "space_group": "P4_2/mnm", "share_of_atoms": 0.25, "formation_energy_eV_per_atom": -3.835, "structure_is_from": "the Materials Project"}], "energy_above_that_mixture_meV_per_atom": 16}, "notes_on_the_results": {"notes": ["Through its 6 F, Li shares edges with 4 Li and 4 Mg, and corners with 4 Li (Li–F–Li 168°). Through its 6 F, Mg shares edges with 4 Li, and corners with 5 Mg (Mg–F–Mg 175 to 180°). That count leaves out Rb.", "No moments survive from a start with parallel spins.", "The band gap is indirect, from the zone-boundary point k = (0.5, 0.5, 0) to Γ. The least direct gap lies at Γ. Here k is in the reciprocal axes of the conventional cell."]}, "run_times": {"relaxation_and_ground_state": ["The learned potential PET-MAD, first guess at the structure, which DFT may not use (12 atoms): 11 s on 4 vCPUs (AMD EPYC).", "r²SCAN single point, 2 runs (12 atoms): 10 s (400 k-points) and 12 s (64 k-points, spin-polarised) on 4 vCPUs (Intel Xeon).", "r²SCAN relaxation (12 atoms, 64 k-points, 5 steps): 10 s on 4 vCPUs (Intel Xeon).", "r²SCAN single point with band energies, 2 runs (12 atoms, 64 k-points): 8 s (bands at 7 k-points) and 10 s (bands at 54 k-points) on 4 vCPUs (Intel Xeon).", "Together these used 4.1 vCPU-minutes."]}}